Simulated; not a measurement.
{"formula": "La3Ge2Si2", "space_group": "C2/m", "property": "relaxed structure and formation energy", "method": {"name": "r²SCAN", "program": "dft", "known_error": "On alloys and other crystals with few anions or none in our tests, it missed measured formation enthalpies by 0.05 eV per atom and volumes by 1.5% on average. Its competing phases and elements may have used one too. Put on one zero, their energies agreed within 0.13 meV per atom in nine of ten, but about one magnetic run in fifty ended in another state."}, "notes": ["A learned potential took the relaxation's first steps, and DFT finished it. No distortion of lower symmetry was looked for, except any that an order of spins or orbitals brings, so the crystal may be unstable against one.", "The hull is built from a list of measured and predicted phases of these elements, in the same method. Most of those were relaxed by a learned potential and then loosely by DFT, which in a few left the potential's cell as it was.", "The states at the Fermi level are averaged over about 0.1 eV.", "A label such as La1 counts that element's sites, in the structure's order.", "The formation energy is relative to double hcp La, diamond Ge and diamond Si.", "Our list of phases has no other structure of this formula, so none was compared."], "structure": {"cell": {"a": 11.233, "b": 4.251, "c": 8.435, "beta": 119.47}, "sites": [["La", "2a", 0, 0, 0], ["La", "4i", 0.1674, 0, 0.636], ["Ge", "4i", 0.4614, 0, 0.6954], ["Si", "4i", 0.3011, 0, 0.0725]], "relaxed_in": "r²SCAN", "before_relaxation": {"source": "a calculated one from the Alexandria database", "space_group": "C2/m", "cell": {"a": 11.227, "b": 4.241, "c": 8.362, "beta": 118.65}, "sites": [["La", "2a", 0, 0, 0], ["La", "4i", 0.1695, 0, 0.637], ["Ge", "4i", 0.4614, 0, 0.6918], ["Si", "4i", 0.3022, 0, 0.0728]]}}, "values": {"formation_energy_eV_per_atom": -0.859, "energy_above_hull_meV_per_atom": 0, "cohesive_energy_eV_per_atom": 4.99, "band_gap_eV": 0.0, "states_at_fermi_level_per_eV_per_atom": 0.35, "unenhanced_sommerfeld_coefficient_mJ_per_K2_per_mol_of_atoms": 0.84, "density_g_per_cm3": 5.85, "volume_Å3_per_atom": 25.05, "magnetic_order": "none", "dimensions_of_bonding": 3, "is_polar": false, "nearest_neighbours_Å": {"Ge–Si": 2.41, "La–Ge": 3.09, "La–Si": 3.13}, "neighbours": {"La1": "6 Si (2 at 3.13 and 4 at 3.35 Å) and 4 Ge at 3.20 Å", "La2": "5 Ge (1 at 3.09, 2 at 3.23 and 2 at 3.36 Å), 3 Si (2 at 3.14 and 1 at 3.22 Å) and 1 La at 3.30 Å", "Ge": "1 Si at 2.41 Å and 7 La at 3.09 to 3.36 Å", "Si": "1 Ge at 2.41 Å, 2 Si at 2.44 Å and 6 La at 3.13 to 3.35 Å"}, "shortest_distances_of_other_pairs_Å": {"Ge–Ge": 3.8}, "lowest_mixture_of_other_formulas": [{"formula": "La3Si5", "space_group": "P-62c", "share_of_atoms": 0.457, "formation_energy_eV_per_atom": -0.753, "structure_is_by_analogy": true}, {"formula": "LaGe", "space_group": "Cmcm", "share_of_atoms": 0.429, "formation_energy_eV_per_atom": -0.942, "structure_is_from": "the Materials Project"}, {"formula": "La3Ge5", "space_group": "Fdd2", "share_of_atoms": 0.114, "formation_energy_eV_per_atom": -0.855, "structure_is_from": "the Materials Project"}], "energy_above_that_mixture_meV_per_atom": -13}, "notes_on_the_results": {"notes": ["The relaxed crystal is itself among the listed phases, one from Alexandria.", "No lower state came from starting with parallel or opposed spins."]}, "run_times": {"relaxation_and_ground_state": ["The learned potential PET-MAD, first guess at the structure, which DFT may not use (7 atoms): 11 s on 4 vCPUs (Intel Xeon).", "r²SCAN single point, 8 runs (7 atoms): from 10 s (192 k-points, light settings) to 30 s (192 k-points, spin-polarised, light settings) on 4 vCPUs (AMD EPYC), summing to 2.2 min.", "r²SCAN single point, 5 runs: from 8 s (14 atoms, 96 k-points, spin-polarised, light settings) to 16 s (14 atoms, 120 k-points, spin-polarised, light settings) on 16 vCPUs (AMD EPYC), summing to 59 s.", "r²SCAN relaxation (7 atoms, 240 k-points, 6 steps): 12 s on 16 vCPUs (AMD EPYC).", "r²SCAN single point with band energies (7 atoms, 288 k-points, bands at 346 k-points): 13 s on 16 vCPUs (AMD EPYC).", "Together these used 32 vCPU-minutes."]}}